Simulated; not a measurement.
{"formula": "Sr3Te2S", "space_group": "P-3m1", "property": "band gap under pressure", "method": {"name": "r²SCAN+rVV10, from cells of slightly less and more volume with the shape and atoms relaxed, at 0 K", "program": "dft", "known_error": "In our tests of r²SCAN on nine mostly stiff crystals without moments, the gap's dE/d ln V was on average 1.0 eV from the measured one and its dE/dP 7 meV per GPa, though a soft crystal's error per GPa can be many times that."}, "notes": ["The slopes leave out spin–orbit coupling, which can change them.", "The remaining notes are on the crystal's structure and ground state.", "The gap in r²SCAN+rVV10 is typically 20 to 30% too narrow, by our tests.", "With spin–orbit coupling a gap in r²SCAN+rVV10 is usually too narrow, so it needn't be nearer the real one than the gap without."], "structure": {"cell": {"a": 4.55, "c": 11.216}, "sites": [["Sr", "1a", 0, 0, 0], ["Sr", "2d", "1/3", "2/3", 0.3537], ["Te", "2d", "1/3", "2/3", 0.8233], ["S", "1b", 0, 0, 0.5]], "relaxed_in": "r²SCAN+rVV10", "starting_structure": "a calculated one from the Open Quantum Materials Database"}, "values": {"gap_slope_with_pressure_meV_per_GPa": -66.4, "gap_slope_with_log_volume_eV": 2.74, "least_direct_gap_slope_with_log_volume_eV": 2.04, "hydrostatic_bulk_modulus_GPa": 41.2}, "ground_state": {"method": "r²SCAN+rVV10", "program": "dft", "energy_above_hull_meV_per_atom": 37, "band_gap_eV": 2.0, "band_gap_with_spin_orbit_eV": 1.74, "magnetic_order": "none"}, "notes_on_the_results": {"notes": ["With 2% less and more volume (steps of 0.02 in ln V), and the shape and atoms relaxed, the pressure changes by +0.86 and −0.79 GPa, which is a bulk modulus of 41.2 GPa. Each 1% of volume changes a by 0.34% and c by 0.32%.", "The r²SCAN+rVV10 gap changes by −56 meV when squeezed and by +54 meV when stretched, so dE/d ln V is 2.74 eV and dE/dP is −66.4 meV per GPa.", "The least direct gap changes by −42 meV when squeezed and by +40 meV when stretched, so its dE/d ln V is 2.04 eV and its dE/dP is −49.4 meV per GPa."]}, "run_times": {"this_property": ["r²SCAN+rVV10 relaxation in a fixed cell, 5 runs (6 atoms, 243 k-points): from 6 s (4 steps) to 10 s (1 step) on 16 vCPUs (AMD EPYC), summing to 37 s.", "r²SCAN+rVV10 single point with band energies, 3 runs (6 atoms, 50 k-points, bands at 34 k-points): 10 s each on 4 vCPUs (AMD EPYC), summing to 30 s.", "Together these used 12 vCPU-minutes."]}}